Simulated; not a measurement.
{"formula": "LaMgNiSi2", "space_group": "I-4m2", "property": "plasma frequency and Fermi velocity", "method": {"name": "r²SCAN", "program": "The DFT code and BoltzTraP2 26.3.1", "known_error": "In our tests on 28 metals, its plasma frequencies missed the measured ones by 13% in the median and were mostly too high, most of all in the magnets Fe and FeSn, at 1.7 and 2.6 times the measured."}, "notes": ["BoltzTraP2 interpolated the bands from 210 irreducible k-points. The sums over the Fermi surface are at 300 K, without spin–orbit coupling. The plasma frequency is Drude's, unscreened. All electrons are taken to have one mean free path λ, which isn't calculated. Correlations that make electrons heavier are left out."], "values": {"plasma_frequency_eV": 3.68, "rms_fermi_velocity_1e5_m_per_s": 5.69, "resistivity_times_mean_free_path_1e-16_ohm_m2": 21.0, "lowest_plasma_frequency_eV": 3.27, "highest_plasma_frequency_eV": 3.87, "resistivity_times_mean_free_path_along_best_axis_1e-16_ohm_m2": 20.1, "resistivity_times_mean_free_path_along_worst_axis_1e-16_ohm_m2": 23.1}, "structure": {"cell": {"a": 4.174, "c": 10.563}, "sites": [["La", "2a", 0, 0, 0], ["Mg", "2c", 0, 0.5, 0.25], ["Ni", "2d", 0, 0.5, 0.75], ["Si", "4e", 0, 0, 0.3856]], "relaxed_in": "r²SCAN", "starting_structure": "a calculated one from the Open Quantum Materials Database"}, "ground_state": {"method": "r²SCAN", "program": "dft", "energy_above_hull_meV_per_atom": 78, "magnetic_order": "none"}, "notes_on_the_results": {"notes": ["The plasma frequency is 3.87 eV in the ab plane and 3.27 along c, with a root mean square of 3.68. On their own k-mesh, these sums have 0.29 states per eV and atom at the Fermi level.", "The resistivity times λ is 20.1 × 10⁻¹⁶ Ω m² in the ab plane and 23.1 along c, with a harmonic mean of 21.0."]}, "run_times": {"this_property": ["r²SCAN single point with band energies, 3 runs (5 atoms, 512 k-points): from 10 s (bands at 89 k-points) to 22 s (bands at 320 k-points) on 4 vCPUs (AMD EPYC), summing to 45 s.", "BoltzTraP2, band interpolation and Boltzmann transport, 2 runs (5 atoms, 4 bands): 4 s (89 irreducible k-points) and 4 s (210 irreducible k-points) on 4 vCPUs (Intel Xeon).", "Together these used 3.5 vCPU-minutes."]}}